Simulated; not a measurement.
{"formula": "Cs4PbBr6", "space_group": "R-3c", "property": "relaxed structure and ground state", "method": {"name": "rev-vdW-DF2", "program": "VASP 6.6.1", "in_general": "The crystal is relaxed with density functional theory in VASP, a plane-wave PAW code, using rev-vdW-DF2, a nonlocal van der Waals functional, with spin. DFT starts from a learned potential's guess (PET-MAD or PET-OMat) where that lies near the starting structure, and from the starting structure too where the guess goes far. A few collinear magnetic orders are tried wherever a moment survives, and the relaxation keeps the starting symmetry unless such an order lowers it. All this is at 0 K, for perfectly ordered crystals, without zero-point energy, spin–orbit coupling or a Hubbard U. VASP gives the energies, forces and stresses, and our own optimiser moves the atoms and the cell, with the stress corrected for the finite cutoff.", "caveats": ["Spin–orbit coupling, which is left out, may narrow this gap. In our tests on 186 insulators with lead, pooled over methods from PBE and r²SCAN to hybrids and G₀W₀, it took 0.3 eV off the gap in the median, and up to 1.4."]}, "structure": {"cell": {"a": 13.638, "c": 17.257}, "sites": [["Cs", "6a", 0, 0, 0.25], ["Cs", "18e", 0.378, 0, 0.25], ["Pb", "6b", 0, 0, 0], ["Br", "36f", 0.0306, 0.1955, 0.3974]], "relaxed_in": "rev-vdW-DF2", "starting_structure": "a measured one from the Crystallography Open Database", "before_relaxation": {"space_group": "R-3c", "cell": {"a": 13.722, "c": 17.299}, "sites": [["Cs", "6a", 0, 0, 0.25], ["Cs", "18e", 0.3751, 0, 0.25], ["Pb", "6b", 0, 0, 0], ["Br", "36f", 0.029, 0.1926, 0.3985]]}}, "values": {"volume_Å3_per_atom": 42.12, "density_g_per_cm3": 4.37, "formation_energy_eV_per_atom": -1.632, "band_gap_eV": 3.78, "least_direct_gap_eV": 3.78, "magnetic_order": "none"}, "measured": ["Measured at an unlisted temperature: a = 13.722 Å and c = 17.299 Å (Chemistry of Materials, 2017; COD 4002857). The relaxed volume is 1.5% smaller. In the measured cell, the relaxed fractional coordinates put every atom within 0.04 Å of its measured place."], "notes_on_the_results": {"notes": ["Relaxed Cs₄PbBr₆: space group R-3c, 22 atoms in the primitive cell, 42.12 Å³ per atom, 4.37 g/cm³", "Neighbours: Cs1 has 6 Br at 3.56 Å [distorted CsBr₆ trigonal prism]. Cs2 has 8 Br at 3.67 to 3.79 Å. Pb has 6 Br at 3.05 Å [PbBr₆ octahedron]. Br has 1 Pb at 3.05 Å and 5 Cs at 3.56 to 3.79 Å.", "Formation energy: −1.632 eV per atom, from bcc Cs (space group Im-3m), fcc Pb (space group Fm-3m) and solid Br₂ (space group Cmce).", "Magnetism: no moments survive from a start with parallel spins.", "Band gap (rev-vdW-DF2): 3.78 eV, direct, at Γ. Spin–orbit coupling, which is left out, may narrow this gap. In our tests on 186 insulators with lead, pooled over methods from PBE and r²SCAN to hybrids and G₀W₀, it took 0.3 eV off the gap in the median, and up to 1.4."]}, "run_times": {"this_calculation": ["The learned potential PET-MAD, first guess at the structure, which DFT may not use (22 atoms): 13 s on 4 vCPUs (AMD EPYC).", "VASP, rev-vdW-DF2 single point (22 atoms, 2×2×2 k-mesh, spin-polarised, light settings): 2.1 min on 32 vCPUs (AMD EPYC).", "The learned potential PET-OMat, finite-difference Hessian to precondition DFT's relaxation, 2 runs (22 atoms): 11 to 12 s each on 4 vCPUs (AMD EPYC).", "VASP, rev-vdW-DF2 relaxation, 2 runs (22 atoms): 4.0 min (3×3×3 k-mesh, 3 steps) and 4.5 min (2×2×2 k-mesh, 4 steps) on 32 vCPUs.", "VASP, rev-vdW-DF2 single point with band energies (22 atoms, 3×3×3 k-mesh, bands at 30 k-points): 3.4 min on 32 vCPUs (AMD EPYC).", "Together these used 7.5 vCPU-hours."]}}